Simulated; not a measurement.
{"formula": "CaNi4In2", "space_group": "I4/mcm", "property": "plasma frequency and Fermi velocity", "method": {"name": "r²SCAN", "program": "The DFT code and BoltzTraP2 26.3.1", "known_error": "In our tests on 28 metals, its plasma frequencies missed the measured ones by 13% in the median and were mostly too high, most of all in the magnets Fe and FeSn, at 1.7 and 2.6 times the measured."}, "notes": ["BoltzTraP2 interpolated the bands from 1470 irreducible k-points. The sums over the Fermi surface are at 300 K, without spin–orbit coupling. The plasma frequency is Drude's, unscreened. All electrons are taken to have one mean free path λ, which isn't calculated. Correlations that make electrons heavier are left out."], "values": {"plasma_frequency_eV": 3.29, "rms_fermi_velocity_1e5_m_per_s": 3.07, "resistivity_times_mean_free_path_1e-16_ohm_m2": 15.1, "lowest_plasma_frequency_eV": 2.68, "highest_plasma_frequency_eV": 4.25, "resistivity_times_mean_free_path_along_best_axis_1e-16_ohm_m2": 8.8, "resistivity_times_mean_free_path_along_worst_axis_1e-16_ohm_m2": 23.4}, "structure": {"cell": {"a": 7.626, "c": 7.894}, "sites": [["Ca", "4a", 0, 0, 0.25], ["Ni", "16l", 0.1354, 0.6354, 0.1671], ["In", "8h", 0.3379, 0.8379, 0]], "relaxed_in": "r²SCAN", "starting_structure": "a calculated one, made by putting other elements into a structure from the Materials Project or the Crystallography Open Database and relaxing it with the learned potential PET-OMat"}, "ground_state": {"method": "r²SCAN", "program": "dft", "energy_above_hull_meV_per_atom": 51, "magnetic_order": "none"}, "notes_on_the_results": {"notes": ["The plasma frequency is 2.68 eV in the ab plane and 4.25 along c, with a root mean square of 3.29. On their own k-mesh, these sums have 0.72 states per eV and atom at the Fermi level.", "The resistivity times λ is 23.4 × 10⁻¹⁶ Ω m² in the ab plane and 8.80 along c, with a harmonic mean of 15.1."]}, "run_times": {"this_property": ["r²SCAN single point with band energies (14 atoms, 192 k-points, bands at 40 k-points): 22 s on 4 vCPUs (AMD EPYC).", "r²SCAN single point with band energies, 9 runs (14 atoms, 192 k-points): from 15 s (bands at 94 k-points) to 60 s (bands at 574 k-points) on 16 vCPUs, summing to 5.5 min.", "BoltzTraP2, band interpolation and Boltzmann transport, 5 runs (14 atoms, 10 bands): from 4 s (40 irreducible k-points) to 23 s (1,470 irreducible k-points) on 4 vCPUs (AMD EPYC), summing to 45 s.", "Together these used 92 vCPU-minutes."]}}